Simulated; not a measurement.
{"formula": "La2CuRhO6", "space_group": "R-3", "property": "magnetic ground state among collinear orders", "method": {"name": "r²SCAN", "program": "dft", "known_error": "On insulators without a U in our tests, it told rightly whether a magnet has a net moment or is an antiferromagnet in 124 of 135, missed measured ordered moments by 0.4 μB on average, and gave an order to 9 of 22 that really have none. Its competing phases and elements may have used any of our builds. Put on one zero, their energies agreed within 0.13 meV per atom in nine of ten, but about one magnetic run in fifty ended in another state."}, "notes": ["The moments are spins alone, and a site's is that within a sphere whose radius is about 0.4 of its atom's shortest bond. That holds only a third to three quarters of a 4d or 5d ion's spin.", "r²SCAN binds monovalent Cu in oxides too weakly against divalent Cu and the metal, by about 0.1 eV for each Cu atom in our test against measurement. So it makes Cu₂O unstable against CuO and Cu, though the real one is stable."], "caution": "Some of these results are doubtful; see the notes after them.", "values": {"magnetic_order": "ferromagnetic", "kind_of_order_is_decided_in_this_method": true, "net_moment_μB_per_formula_unit": 2.0, "magnetisation_T": 0.19, "site_moments_μB": {"Cu": 0.8, "Rh": 0.37, "O": 0.12}, "list_of_orders": [{"order": "parallel spins", "energy_meV_per_magnetic_atom": 0}, {"order": "spins opposed in 2/3 of the Cu–Cu pairs at 5.46 Å (0.1 μB on Rh)", "energy_meV_per_magnetic_atom": 28}, {"order": "spins opposed in 1/3 of the Cu–Rh pairs at 3.93 Å and 1/3 of the Cu–Cu pairs at 5.46 Å (0.2 μB on Rh)", "energy_meV_per_magnetic_atom": 47}]}, "structure": {"cell": {"a": 5.648, "c": 13.151}, "sites": [["La", "6c", 0, 0, 0.2501], ["Cu", "3a", 0, 0, 0], ["Rh", "3b", 0, 0, 0.5], ["O", "18f", -0.0005, 0.4209, 0.2499]], "relaxed_in": "r²SCAN", "starting_structure": "a calculated one from the Alexandria database"}, "ground_state": {"method": "r²SCAN", "program": "dft", "energy_above_hull_meV_per_atom": 11}, "notes_on_the_results": {"notes": ["By their coarse meshes of k-points, the list's energies can be several meV off.", "Another structure of this formula, one from the Materials Project in space group P2_1/c, lies 11 meV per atom below the crystal.", "The pairs that O bridges at over 140° are Cu–O–Rh at 3.93 Å (154°).", "This is the lowest state found from ten collinear starts. The list's distances and energies, per Cu or Rh atom, are from rougher runs with fewer k-points, on the structure relaxed from parallel spins. With the two compared states relaxed and with the full k-points, the best other state (spins opposed in 1/3 of the Cu–Rh pairs at 3.93 Å and 2/3 of Cu–Cu at 5.46 Å) lies 27 meV per Cu or Rh atom higher. The list leaves out further states, from +63 up.", "Without a U, the gap in r²SCAN of a compound with moments on an open d shell can be several times too narrow.", "The ground state leaves out spin–orbit coupling, which is strong on Rh, and can change or remove the moments, and with them the order and any gap."]}}